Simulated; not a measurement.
{"formula": "MnIrSi", "space_group": "Pnma", "property": "relaxed structure and formation energy", "method": {"name": "r²SCAN", "program": "our DFT code", "known_error": "On magnetic metals in our tests, it missed measured formation enthalpies by 0.08 eV per atom and volumes by 2% on average."}, "notes": ["A learned potential took the relaxation's first steps, and DFT finished it. No distortion of lower symmetry was looked for, except any that an order of spins or orbitals brings, so the crystal may be unstable against one.", "The values with spin–orbit coupling rest on a further run, with no atom moved and the spins started along c. All the others leave it out. In our tests on six compounds, our DFT code and VASP differed by 0.01 eV per atom on average in the coupling's effect on the formation energy.", "The hull is built from a list of measured and predicted phases of these elements, in the same method. Most of those were relaxed by a learned potential and then loosely by DFT, which in a few left the potential's cell as it was.", "In our tests the cohesive energies of 22 transition metals missed by 0.4 eV per atom on average, and a compound carries its elements' errors in proportion.", "The formation energy is relative to antiferromagnetic δ-Mn (lower in r²SCAN than its usual form), fcc Ir and diamond Si.", "Our list of phases has no other structure of this formula, so none was compared.", "r²SCAN can give a metal moments that are too large, or that the real one lacks, and can choose the wrong order.", "r²SCAN's large moments on Mn made several metals' volumes over 5% too large in our tests."], "caution": "Some of these results are doubtful; see the notes after them.", "structure": {"cell": {"a": 6.248, "b": 3.836, "c": 7.12}, "sites": [["Mn", "4c", 0.0239, 0.25, 0.1727], ["Ir", "4c", 0.1609, 0.25, 0.5604], ["Si", "4c", 0.2807, 0.25, 0.8717]], "relaxed_in": "r²SCAN", "before_relaxation": {"source": "a calculated one from the Materials Project", "space_group": "Pnma", "cell": {"a": 6.195, "b": 3.866, "c": 7.163}, "sites": [["Mn", "4c", 0.0263, 0.25, 0.1788], ["Ir", "4c", 0.1634, 0.25, 0.5607], ["Si", "4c", 0.2795, 0.25, 0.8737]]}}, "values": {"formation_energy_eV_per_atom": -0.715, "energy_above_hull_meV_per_atom": 0, "cohesive_energy_eV_per_atom": 5.72, "band_gap_eV": 0.0, "states_at_fermi_level_per_eV_per_atom": 0.05, "unenhanced_sommerfeld_coefficient_mJ_per_K2_per_mol_of_atoms": 0.12, "density_g_per_cm3": 10.72, "volume_Å3_per_atom": 14.22, "magnetic_order": "antiferromagnetic", "kind_of_order_is_decided_in_this_method": true, "net_moment_μB_per_formula_unit": 0.0, "formation_energy_with_spin_orbit_eV_per_atom": -0.702, "band_gap_with_spin_orbit_eV": 0.0, "states_at_fermi_level_with_spin_orbit_per_eV_per_atom": 0.05, "dimensions_of_bonding": 3, "is_polar": false, "nearest_neighbours_Å": {"Ir–Si": 2.34, "Mn–Si": 2.68}, "neighbours": {"Mn": "5 Si (3 at 2.68 and 2 at 2.72 Å), 6 Ir at 2.81 to 2.94 Å and 4 Mn (2 at 3.13 and 2 at 3.31 Å)", "Ir": "4 Si (1 at 2.34, 2 at 2.37 and 1 at 2.42 Å), 6 Mn at 2.81 to 2.94 Å and 2 Ir at 2.91 Å [distorted cuboctahedron]", "Si": "4 Ir (1 at 2.34, 2 at 2.37 and 1 at 2.42 Å) and 5 Mn (3 at 2.68 and 2 at 2.72 Å)"}, "shortest_distances_of_other_pairs_Å": {"Si–Si": 3.57}, "lowest_mixture_of_other_formulas": [{"formula": "Mn3IrSi", "space_group": "P2_13", "share_of_atoms": 0.556, "formation_energy_eV_per_atom": -0.483, "structure_is_from": "the Materials Project"}, {"formula": "IrSi", "space_group": "Pnma", "share_of_atoms": 0.444, "formation_energy_eV_per_atom": -0.731, "structure_is_from": "the Materials Project"}], "energy_above_that_mixture_meV_per_atom": -122}, "notes_on_the_results": {"notes": ["The states at the Fermi level are averaged over about 0.1 eV. Its bands overlap so little that this average may be what gives it most of them, so they and the Sommerfeld coefficient are only rough.", "The relaxed crystal is itself among the listed phases, one from the Materials Project, and the Materials Project or the COD lists a sample in its space group.", "In its magnetic order, a distortion shifts atoms by up to 0.01 Å, which is averaged out in the structure that is given.", "It has no gap, as the valence and conduction bands overlap, by at least 0.05 eV.", "With spin–orbit coupling it has no gap, as the valence and conduction bands overlap by at least 0.02 eV. Without it there is none, as they overlap by at least 0.05 eV. The two overlaps come from different k-points, so a change in them needn't all be the coupling's."]}, "run_times": {"relaxation_and_ground_state": ["Our DFT code, r²SCAN single point, 4 runs (12 atoms, spin-polarised): from 12 s (60 k-points) to 67 s (240 k-points, light settings) on 4 vCPUs (AMD EPYC), summing to 3.1 min.", "Our DFT code, r²SCAN single point, 18 runs (spin-polarised): from 14 s to 1.8 min (both of those: 24 atoms, 120 k-points, light settings) on 16 vCPUs, summing to 12 min.", "Our DFT code, r²SCAN relaxation, 3 runs (spin-polarised): from 61 s (12 atoms, 224 k-points, 9 steps) to 72 s (24 atoms, 108 k-points, 6 steps) on 16 vCPUs (AMD EPYC), summing to 3.4 min.", "Our DFT code, r²SCAN single point with band energies, 3 runs (24 atoms, 264 k-points, spin-polarised): from 46 s (bands at 15 k-points) to 3.1 min (bands at 210 k-points) on 16 vCPUs, summing to 4.9 min.", "Our DFT code, r²SCAN single point with density of states (24 atoms, 70 k-points, 560-point k-mesh for the density of states, spin-polarised): 56 s on 16 vCPUs (Intel Xeon).", "Our DFT code, r²SCAN+SOC single point with density of states (24 atoms, 70 k-points, 560-point k-mesh for the density of states): 20 min on 16 vCPUs (AMD EPYC).", "Our DFT code, r²SCAN+SOC single point with band energies (24 atoms, 70 k-points, bands at 14 k-points): 8.3 min on 16 vCPUs (Intel Xeon).", "Together these used 13 vCPU-hours."]}}